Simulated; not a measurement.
{"formula": "BPO4", "space_group": "I-4", "property": "relaxed structure and ground state", "method": {"name": "PBEsol", "program": "dft", "in_general": "The crystal is relaxed with density functional theory in a plane-wave PAW code, using PBEsol, a GGA functional, with spin. DFT starts from a learned potential's guess (PET-MAD or PET-OMat) where that lies near the starting structure, and from the starting structure too where the guess goes far. A few collinear magnetic orders are tried wherever a moment survives, and the relaxation keeps the starting symmetry unless such an order lowers it. All this is at 0 K, for perfectly ordered crystals, without zero-point energy, spin–orbit coupling, a Hubbard U or long-range dispersion forces."}, "values": {"volume_Å3_per_atom": 10.66, "density_g_per_cm3": 2.75, "formation_energy_eV_per_atom": -2.386, "band_gap_eV": 7.33, "least_direct_gap_eV": 7.53, "magnetic_order": "none"}, "structure": {"cell": {"a": 4.38, "c": 6.667}, "sites": [["B", "2a", 0, 0, 0], ["P", "2c", 0, 0.5, 0.25], ["O", "8g", 0.1376, 0.2408, 0.123]], "relaxed_in": "PBEsol", "starting_structure": "a measured one from the Crystallography Open Database", "before_relaxation": {"space_group": "I-4", "cell": {"a": 4.332, "c": 6.64}, "sites": [["B", "2a", 0, 0, 0], ["P", "2c", 0, 0.5, 0.25], ["O", "8g", 0.138, 0.24, 0.119]]}}, "measured": ["Measured at an unlisted temperature: a = 4.332 Å and c = 6.640 Å (Zeitschrift für Physikalische Chemie, Abteilung B: Chemie der Elementarprozesse, Aufbau der Materie 24, 215, 1934; COD 1010299). Cells that old were often given in kX units, and so may be 0.2% too short. The relaxed volume is 2.6% larger. In the measured cell, the relaxed fractional coordinates put every atom within 0.03 Å of its measured place."], "notes_on_the_results": {"notes": ["Relaxed BPO₄: space group I-4, 6 atoms in the primitive cell, 10.66 Å³ per atom, 2.75 g/cm³", "Neighbours: B has 4 O at 1.47 Å. P has 4 O at 1.54 Å. O has 1 B at 1.47 Å and 1 P at 1.54 Å (B–O–P 133°).", "Formation energy: −2.386 eV per atom, from α-rhombohedral B (space group R-3m), black P (space group Cmce; measured enthalpies usually start from red P or else from white P, which lies higher) and O₂ molecules.", "Magnetism: no moments survive from a start with parallel spins.", "Band gap (PBEsol): 7.33 eV, indirect, from the zone-boundary point k = (0, 0, 1) to Γ. The least direct gap is 7.53 eV, at Γ. Here k is in the reciprocal axes of the conventional cell."]}, "run_times": {"this_calculation": ["PBEsol single point, 2 runs (6 atoms): 2 s (576 k-points) and 6 s (144 k-points, spin-polarised) on 4 vCPUs (AMD EPYC).", "PBEsol relaxation (6 atoms, 144 k-points, 6 steps): 8 s on 4 vCPUs (AMD EPYC).", "PBEsol single point with band energies, 2 runs (6 atoms, 128 k-points): 2 s (bands at 21 k-points) and 5 s (bands at 126 k-points) on 4 vCPUs (AMD EPYC).", "Together these used 92 vCPU-seconds."]}}